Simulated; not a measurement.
{"series": "V through openings in monolayer GaSe", "what_changes": "the opening", "about": "These values are gathered from the members' own records, and the series may have further members that aren't given here. A pair of members is compared in the methods that have both. The methods disagree on it if two put it in opposite orders, each by more than any stated margin, and it's otherwise too close to tell if one is within that margin. Signs are counted likewise. A percentage is null where the mean size is within the margin. Agreement between methods doesn't show that they're right.", "quantities": [{"quantity": "the barrier for one neutral atom to pass through, from where it lands on the upper face (0 where it falls into the opening; a low one can hide a deep trap, as it leaves out the energy to get away), in eV", "methods_and_checks": ["Plane-wave PAW DFT in our DFT code, on a neutral, free-standing sheet. r²SCAN+rVV10 (in TaS₂ and NbS₂, rev-vdW-DF2) relaxed the minima and paths, which the learned potential PET-MAD-S 1.6 proposed, and the other functionals are single points at its structures. The barriers are unchecked, as we found no measured one for a metal's passage through a known opening. Against related measurements, mostly on supported sheets or bulk crystals, r²SCAN+rVV10 missed two of our marks. Taking a top under the free atom's energy plus 0.3 eV as passable, it gave 4 of 5 reported outcomes (3 of them inferred with DFT's help), but not the only one that was blocked, Au at bilayer silica. For K on graphene it gave a binding 46% (0.46 eV) stronger, and a height just over 7% lower, than those on graphite, against marks of 25% and 7%. It met our marks on 6 bond lengths in graphene's holes (1.2% off on average; 4 are EXAFS fits of N-doped carbon powders) and on adatoms' sites and magnetism (5 of 6 right, but not Co's site). The search can miss a lower path or minimum. A second one, with other random starts and twice the effort, moved 5 of 58 random cases' barriers by over 0.1 eV: one down by 0.4 eV (53%), and four up by 8 to 14%. Another learned potential led DFT to a barrier over 0.1 eV lower in 2 of 27 (by 4 to 5%), and to such a deeper minimum in 1 of 28 (by 7% of its binding). Cells about twice as large moved 10 barriers by 0.05 eV on average (1.5% of their mean, but 45% of the smallest), and their binding energies by up to 7%, though the cases that depend most on the k-mesh weren't among them. In 4 cases VASP, on the same structures, differed by up to 0.02 eV in the barrier (at most 8%) and up to 0.13 eV in the binding energy (29% of that one)."], "members": [{"member": "no defect", "note": "A trap lies on the path, out of which the atom has to climb about 1.5 eV in r²SCAN+rVV10, more than the barrier from above. The highest hop stays outside the sheet, on one face, so the crossing itself is easier than the barrier.", "r²SCAN+rVV10": 0.04, "HSE06+rVV10": 0.04, "rev-vdW-DF2": 0.07, "RPBE": 0.02}, {"member": "one Se vacancy in the upper face", "note": "A trap lies on the path, out of which the atom has to climb about 1.9 eV in r²SCAN+rVV10, more than the barrier from above. On the way from below the atom meets a trap, out of which it has to climb about 2.5 eV in r²SCAN+rVV10, more than the barrier from that side. In r²SCAN+rVV10 the cell's moment is 3 μB at the upper landing and 1 at the top, so the barrier assumes that the spin changes freely on the way. In r²SCAN+rVV10 the opening holds the atom 3.3 eV more tightly than the perfect sheet does, so getting away costs more than passing.", "HSE06+rVV10": 1.96, "rev-vdW-DF2": 1.03, "RPBE": 1.16}]}, {"quantity": "the atom's binding energy in the deepest minimum that was found at the opening with the sheet's atoms in their places, from the free atom (positive where it binds), in eV", "methods_and_checks": ["Plane-wave PAW DFT in our DFT code, on a neutral, free-standing sheet. r²SCAN+rVV10 (in TaS₂ and NbS₂, rev-vdW-DF2) relaxed the minima and paths, which the learned potential PET-MAD-S 1.6 proposed, and the other functionals are single points at its structures. The barriers are unchecked, as we found no measured one for a metal's passage through a known opening. Against related measurements, mostly on supported sheets or bulk crystals, r²SCAN+rVV10 missed two of our marks. Taking a top under the free atom's energy plus 0.3 eV as passable, it gave 4 of 5 reported outcomes (3 of them inferred with DFT's help), but not the only one that was blocked, Au at bilayer silica. For K on graphene it gave a binding 46% (0.46 eV) stronger, and a height just over 7% lower, than those on graphite, against marks of 25% and 7%. It met our marks on 6 bond lengths in graphene's holes (1.2% off on average; 4 are EXAFS fits of N-doped carbon powders) and on adatoms' sites and magnetism (5 of 6 right, but not Co's site). The search can miss a lower path or minimum. A second one, with other random starts and twice the effort, moved 5 of 58 random cases' barriers by over 0.1 eV: one down by 0.4 eV (53%), and four up by 8 to 14%. Another learned potential led DFT to a barrier over 0.1 eV lower in 2 of 27 (by 4 to 5%), and to such a deeper minimum in 1 of 28 (by 7% of its binding). Cells about twice as large moved 10 barriers by 0.05 eV on average (1.5% of their mean, but 45% of the smallest), and their binding energies by up to 7%, though the cases that depend most on the k-mesh weren't among them. In 4 cases VASP, on the same structures, differed by up to 0.02 eV in the barrier (at most 8%) and up to 0.13 eV in the binding energy (29% of that one)."], "members": [{"member": "no defect", "r²SCAN+rVV10": 2.58, "HSE06+rVV10": 2.3, "rev-vdW-DF2": 2.81, "RPBE": 2.21}, {"member": "one Se vacancy in the upper face", "r²SCAN+rVV10": 4.34, "HSE06+rVV10": 3.82, "rev-vdW-DF2": 4.71, "RPBE": 4.03}], "agreement": {"margin": 0.1, "all methods": {"on_each_member's_sign": {"agree": 2, "disagree": 0}, "on_each_pair's_order": {"disagree": 0}}, "HSE06+rVV10 against r²SCAN+rVV10": {"on_each_member's_sign": {"agree": 2, "disagree": 0}, "on_each_pair's_order": {"disagree": 0}, "mean_difference": -0.4, "mean_absolute_difference_as_percent_of_the_mean_size": 11.6, "mean_absolute_difference_in_changes_between_members_as_percent_of_their_mean_size": 13.6}, "rev-vdW-DF2 against r²SCAN+rVV10": {"on_each_member's_sign": {"agree": 2, "disagree": 0}, "on_each_pair's_order": {"disagree": 0}, "mean_difference": 0.3, "mean_absolute_difference_as_percent_of_the_mean_size": 8.7, "mean_absolute_difference_in_changes_between_members_as_percent_of_their_mean_size": 8.0}, "RPBE against r²SCAN+rVV10": {"on_each_member's_sign": {"agree": 2, "disagree": 0}, "on_each_pair's_order": {"disagree": 0}, "mean_difference": -0.34, "mean_absolute_difference_as_percent_of_the_mean_size": 9.8, "mean_absolute_difference_in_changes_between_members_as_percent_of_their_mean_size": 3.4}}}]}